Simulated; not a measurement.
{"formula": "La2O2(O2)", "space_group": "C2/m", "property": "point defect", "of": {"defect": "N on O's site", "site": ["O", "4i", 0.4271, 0, 0.5728]}, "method": {"name": "HSE06 supercell at one k-point, with the atoms held where r²SCAN left them after a search in PBEsol, and corrected for its size", "program": "VASP 6.6.1, with our DFT code for the band gap and the permittivities, and pydefect 0.10.1 for the correction", "known_error": "Only two deep acceptors' levels were checked, which were 0.06 and 0.13 eV deeper than measured."}, "notes": ["Charges from +1 to −1 were calculated, in a supercell of 54 atoms whose images lie 9.8 Å apart. There, at one mean-value k-point, away from Γ, VASP relaxed eleven defect structures with PBEsol, and then, with r²SCAN, the best at each charge that the defect held. A relaxation stops, often at its first step in the second functional, once it is predicted to gain under 4 meV more in the first or 8 meV in the second, and that gain is counted. One that runs out of steps may have up to 50 meV left. The size correction (after Kumagai and Oba) uses a static permittivity of 14.8 to 16.6 by axis. Of two sites it is on the one that is lowest at a charge of −1, by 1.80 eV in PBEsol. Its other charges were started only there, and on another site its levels may differ.", "Each charge's spin was chosen at a k-point that splits degenerate levels, and in PBEsol unless another came close there, so a higher one may be the true one. Only the nearest neighbours are listed, so longer bonds may be left out.", "The remaining notes are on the crystal's structure and ground state.", "The gap in r²SCAN is typically 20 to 30% too narrow, by our tests."], "caution": "Some of these results are doubtful; see the notes after them.", "structure": {"cell": {"a": 6.811, "b": 4.126, "c": 6.684, "beta": 97.84}, "sites": [["La", "4i", 0.2009, 0, 0.2312], ["O", "4i", 0.1533, 0, 0.8614], ["O", "4i", 0.4271, 0, 0.5728]], "relaxed_in": "r²SCAN", "starting_structure": "a calculated one from the Open Quantum Materials Database"}, "values": {"host_band_gap_eV": 5.28, "stable_charges": [1, 0, -1], "transition_levels": [{"charges": "+1/0", "above_valence_band_eV": 2.02, "below_conduction_band_eV": 3.26}, {"charges": "0/-1", "above_valence_band_eV": 2.84, "below_conduction_band_eV": 2.44}]}, "ground_state": {"method": "r²SCAN", "program": "our DFT code", "energy_above_hull_meV_per_atom": 0, "magnetic_order": "none"}, "notes_on_the_results": {"notes": ["VASP then ran HSE06 on three of the defect's structures and on the perfect cell, with the atoms held. Those are the states that were stable in r²SCAN or might become so, and the hybrid hasn't tested any other charge. The valence-band top is the perfect cell's highest level, moved by r²SCAN's step from its k-point to the true top, and the gap of 5.3 eV is HSE06's by our DFT code.", "As the Fermi level rises through the gap, the defect's charge goes from +1 to 0, then −1. (+1/0) lies 2.02 eV above the valence-band top and 3.26 eV below the conduction-band bottom. (0/−1) lies 2.84 eV above the valence-band top and 2.44 eV below the conduction-band bottom.", "Counting from the valence-band top, the study from r²SCAN's energies, in the same gap, has (+1/0) at 1.96 eV; (0/−1) at 2.77 eV.", "At a charge of −1, it has 1 O at 1.52 Å, where O had 1 O at 1.48 Å. At a charge of 0, with one unpaired electron and 89% of the atoms' spin on one N and one O, it has 1 O at 1.37 Å, where O had 1 O at 1.48 Å. At a charge of +1, with two unpaired electrons and 91% of the atoms' spin on one N and one O, it has 1 O at 1.27 Å, where O had 1 O at 1.48 Å.", "At a charge of +1, HSE06 leaves a force of 1.1 eV/Å, net of any in the perfect cell, on an atom, so that state might gain up to some tenths of an eV by relaxing.", "Much of the conduction-band bottom lies on La, whose 4f levels r²SCAN misplaces, so the defect's levels are less sure than usual.", "In the study in r²SCAN, the last electron at a charge of −1 is bound hardly more deeply, if at all, than one that traps itself in the perfect crystal, which gains 2.68 eV with its self-interaction avoided. So it may belong or pass to the host, and that charge may not be stable. HSE06 often makes so wide a gap too narrow, by a few tenths of an eV or, in the widest, by over 2 eV, so levels may lie further from one edge or both than is given, and one just inside the true gap may be missed."]}, "run_times": {"this_property": ["Our DFT code, r²SCAN single point (6 atoms, 108 k-points): 2 s on 4 vCPUs (AMD EPYC 9R45).", "Our DFT code, HSE06 single point with band energies (6 atoms, 64 k-points, bands at 7 k-points): 46 s on 16 vCPUs (AMD EPYC).", "Our DFT code, r²SCAN single point with band energies (6 atoms, 243 k-points, bands at 4 k-points): 5 s on 4 vCPUs (AMD EPYC 9R45).", "Our DFT code, r²SCAN DFPT Γ-point phonons, permittivity and Born charges with their ground state (6 atoms, 108 k-points, further k-points of its own for the field's response): 23 s on 4 vCPUs (Intel Xeon 6975P-C).", "pydefect, finite-size charge corrections, 12 runs: 2 to 3 s each on 4 vCPUs, summing to 32 s.", "Its runs, timed or not, include those on the perfect crystal, and the semilocal search for the defect's structures."]}}